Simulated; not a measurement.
{"formula": "RbCu4Se3", "space_group": "P4/mmm", "property": "Bader charges", "method": {"name": "r²SCAN, with Bader's analysis of the density", "program": "our DFT code", "known_error": "In our tests on over 100 crystals, our DFT code's and VASP's mean charges of an element differed by 0.01 e in the median, and by about 0.3 e at most, in perchlorates, where our DFT code's match a calculation with all the electrons."}, "notes": ["Sites are numbered by element in the order of the structure's list, and are given only where an element's atoms differ by 0.05 e or more.", "A Bader charge is not an oxidation state: in a salt it's usually smaller, and in an alloy it also counts how the atoms share the space.", "Our own script averages the atoms' charges, and gives any maximum of the density on a bond between two like atoms of a non-metal or metalloid to those atoms.", "Electrons between the atoms, as in an electride, count as an atom's unless the density has a maximum there."], "structure": {"cell": {"a": 4.012, "c": 10.004}, "sites": [["Rb", "1a", 0, 0, 0], ["Cu", "4i", 0, 0.5, 0.3439], ["Se", "1b", 0, 0, 0.5], ["Se", "2h", 0.5, 0.5, 0.2096]], "relaxed_in": "r²SCAN", "starting_structure": "a calculated one from the Materials Project"}, "values": {"mean_charges_e": {"Rb": 0.8, "Cu": 0.41, "Se": -0.82}, "charges_of_unlike_sites_e": {"Se1": -0.75, "Se2": -0.85}, "mean_basin_volumes_Å3": {"Rb": 26.4, "Cu": 13.7, "Se": 26.7}}, "ground_state": {"method": "r²SCAN", "program": "our DFT code", "energy_above_hull_meV_per_atom": 12, "magnetic_order": "none"}, "run_times": {"this_property": ["Our DFT code, r²SCAN single point with Bader charges (8 atoms, 576 k-points): 21 s on 4 vCPUs (AMD EPYC)."]}}